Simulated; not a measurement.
{"formula": "Nb2O5", "space_group": "C2/c", "property": "orbital make-up of the electronic states", "method": {"name": "r²SCAN, with Löwdin's projections of the states", "program": "our DFT code", "known_error": "In our tests on 61 crystals, our DFT code and VASP agreed within 0.05 eV on a centre and 1 point on a share nine times in ten, but another choice of orbitals often changes a share by 10 to 60% of itself, and typically moves a centre by 0.1 eV, or by 0.3 for an early metal's d and 0.7 for a metal's p."}, "notes": ["Our DFT code projects the states on free atoms' orbitals, made orthogonal by Löwdin's method, and our own script averages over energy, so counts and shares are approximate.", "A shell's centre is the mean energy of the middle 80% of its filled states, over all its element's atoms, and its marks are the means around their 10% and 90% points. Its count includes its share of the bonds, so a formally empty shell has one too.", "What a shell has below the lowest energy that is counted, as in the 2s bands of N, O and F, is left out, so its count can be short.", "Energies are from the valence-band top, and states are counted down to −12 eV. A shell may have gaps between its marks, so its centre is a mean and needn't be a level. Weight in a distant band can pull a mark far out, and the centre too.", "The shares of the highest filled and the lowest empty state are means over any states that are degenerate with them. Those within 0.3 eV can differ, since a flatter band nearby can outweigh that state.", "The rest of the states lies in shells that aren't named, such as most elements' outer s, or in no orbital, as between the atoms. Most metals' empty p shells aren't projected on, so their neighbours' counts and shares take in part of that weight.", "The remaining notes are on the crystal's structure and ground state.", "In a wide-gap oxide of Ti, V, Nb, Ta, Mo or W, the gap in r²SCAN is typically 0 to 15% below the measured edge of absorption, by our tests."], "values": {"filled_shells": {"Nb 4d": {"electrons_per_atom": 2.5, "centre_eV": -3.57, "lower_mark_eV": -5.1, "upper_mark_eV": -1.5}, "O 2p": {"electrons_per_atom": 4.8, "centre_eV": -2.31, "lower_mark_eV": -4.6, "upper_mark_eV": -0.6}}, "shares_within_0.3_eV_of_the_valence_band_top_percent": {"O 2p": 96, "Nb 4d": 2, "the rest": 1}, "shares_within_0.3_eV_of_the_conduction_band_bottom_percent": {"Nb 4d": 86, "O 2p": 11, "the rest": 3}, "shares_of_the_highest_filled_state_percent": {"O 2p": 97, "Nb 4d": 2, "the rest": 1}, "shares_of_the_lowest_empty_state_percent": {"Nb 4d": 91, "O 2p": 6, "the rest": 3}}, "structure": {"cell": {"a": 12.795, "b": 4.893, "c": 5.578, "beta": 104.56}, "sites": [["Nb", "8f", 0.1403, 0.2423, 0.251], ["O", "4e", 0, 0.1057, 0.25], ["O", "8f", 0.1099, 0.4453, 0.9733], ["O", "8f", 0.2055, 0.07, 0.628]], "relaxed_in": "r²SCAN", "starting_structure": "a measured one from the Crystallography Open Database"}, "ground_state": {"method": "r²SCAN", "program": "our DFT code", "energy_above_hull_meV_per_atom": 0, "magnetic_order": "none"}, "run_times": {"this_property": ["Our DFT code, r²SCAN single point with density of states (14 atoms, 180 k-points, 1,584-point k-mesh for the density of states): 35 s on 16 vCPUs (Intel Xeon)."]}}